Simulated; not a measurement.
{"series": "Permittivity and gap: perovskite SrTiO₃ with 1 Hf for Ti in 4 formula units, as a (hkl) film clamped to the lattice of SrRuO₃", "what_changes": "the film's plane", "about": "These values are gathered from the members' own records, and the series may have further members that aren't given here. A pair of members is compared in the methods that have both. The methods disagree on it if two put it in opposite orders, each by more than any stated margin, and it's otherwise too close to tell if one is within that margin. Signs are counted likewise. A percentage is null where the mean size is within the margin. Agreement between methods doesn't show that they're right.", "quantities": [{"quantity": "1000 over the static permittivity normal to the film", "methods_and_checks": ["DFT in VASP at 0 K, in small ordered cells, from structures that the learned potential PET-MAD proposed. Each functional has its own relaxations. A ferroelectric cell's permittivity is that of one frozen domain. So a dopant or strain that makes it more polar can lower it here, and yet raise it at room temperature, by bringing the Curie point nearer. No such permittivity has a check against measurements. Of the checks against measurements that bear on such cells, r²SCAN+rVV10 passed 2 and missed 4, as the members' records say. It missed the check of changes with doping and alloying. A doped cell is one arrangement in one shape of cell, either of which can decide the sign of a change. Undoped SrTiO₃ is slightly ferroelectric here in r²SCAN+rVV10 and PBEsol, but not in the LDA, so a change that undoes this can raise its permittivity. The real crystal isn't polar even when cold, because of its ions' quantum motion, which is left out here."], "members": [{"note": "By formal charges, its ions' shifts give a polarisation in µC/cm² of 9.4 in r²SCAN+rVV10, 10.4 in PBEsol and 8.4 in the LDA. Its own record lists a doubt.", "r²SCAN+rVV10": 23.3, "PBEsol": 22.9, "LDA": 20.7}, {"note": "By formal charges, its ions' shifts give a polarisation in µC/cm² of 9.6 in r²SCAN+rVV10, 12.2 in PBEsol and 7 in the LDA. Its own record lists a doubt.", "r²SCAN+rVV10": 6.0, "PBEsol": 8.1, "LDA": 3.8}, {"note": "By formal charges, its ions' shifts give a polarisation in µC/cm² of 7.8 in r²SCAN+rVV10, 9.9 in PBEsol and 6.8 in the LDA. Its own record lists a doubt.", "r²SCAN+rVV10": 1.9, "PBEsol": 6.8, "LDA": 4.7}]}, {"quantity": "1000 over the mean static permittivity", "methods_and_checks": ["DFT in VASP at 0 K, in small ordered cells, from structures that the learned potential PET-MAD proposed. Each functional has its own relaxations. A ferroelectric cell's permittivity is that of one frozen domain. So a dopant or strain that makes it more polar can lower it here, and yet raise it at room temperature, by bringing the Curie point nearer. No such permittivity has a check against measurements. Of the checks against measurements that bear on such cells, r²SCAN+rVV10 passed 2 and missed 4, as the members' records say. It missed the check of changes with doping and alloying. A doped cell is one arrangement in one shape of cell, either of which can decide the sign of a change. Undoped SrTiO₃ is slightly ferroelectric here in r²SCAN+rVV10 and PBEsol, but not in the LDA, so a change that undoes this can raise its permittivity. The real crystal isn't polar even when cold, because of its ions' quantum motion, which is left out here."], "members": [{"note": "By formal charges, its ions' shifts give a polarisation in µC/cm² of 9.4 in r²SCAN+rVV10, 10.4 in PBEsol and 8.4 in the LDA. Its own record lists a doubt.", "r²SCAN+rVV10": 3.3, "PBEsol": 2.4, "LDA": 6.7}, {"note": "By formal charges, its ions' shifts give a polarisation in µC/cm² of 9.6 in r²SCAN+rVV10, 12.2 in PBEsol and 7 in the LDA. Its own record lists a doubt.", "r²SCAN+rVV10": 8.6, "PBEsol": 10.8, "LDA": 5.0}, {"note": "By formal charges, its ions' shifts give a polarisation in µC/cm² of 7.8 in r²SCAN+rVV10, 9.9 in PBEsol and 6.8 in the LDA. Its own record lists a doubt.", "r²SCAN+rVV10": 2.5, "PBEsol": 7.3, "LDA": 5.4}]}, {"quantity": "the permittivity between fields of ±1 MV/cm normal to the film", "methods_and_checks": ["DFT in VASP at 0 K, in small ordered cells, from structures that the learned potential PET-MAD proposed. Each functional has its own relaxations. Of the checks against measurements that bear on such cells, r²SCAN+rVV10 passed none and missed 1, as the members' records say. A doped cell is one arrangement in one shape of cell, either of which can decide the sign of a change."], "members": [{"note": "Its own record lists a doubt.", "r²SCAN+rVV10": 44.0, "PBEsol": 44.7, "LDA": 52.6}, {"note": "The field switches it in every functional. Its own record lists a doubt.", "r²SCAN+rVV10": 207.0, "PBEsol": 224.0, "LDA": 191.0}, {"note": "The field switches it in every functional. Its own record lists a doubt.", "r²SCAN+rVV10": 147.0, "PBEsol": 157.0, "LDA": 177.0}]}, {"quantity": "the gap, in eV", "methods_and_checks": ["DFT in VASP at 0 K, in small ordered cells, from structures that the learned potential PET-MAD proposed. Each functional has its own relaxations, but for the hybrids and any G₀W₀, which are on the r²SCAN+rVV10 structures. Of the checks against measurements that bear on such cells, HSE06 passed 1 and missed none, as the members' records say. A doped cell is one arrangement in one shape of cell, either of which can decide the sign of a change."], "members": [{"note": "Its own record lists a doubt.", "r²SCAN+rVV10": 2.46, "PBEsol": 2.1, "LDA": 2.1, "HSE06": 3.6, "dielectric-dependent hybrid": 3.68}, {"note": "Its own record lists a doubt.", "r²SCAN+rVV10": 2.65, "PBEsol": 2.34, "LDA": 2.17, "HSE06": 3.79, "dielectric-dependent hybrid": 3.88}, {"note": "Its own record lists a doubt.", "r²SCAN+rVV10": 2.49, "PBEsol": 2.18, "LDA": 2.09, "HSE06": 3.63, "dielectric-dependent hybrid": 3.7}]}]}